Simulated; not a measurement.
{"formula": "KWO2F3", "space_group": "Imma", "property": "refractive index and optical absorption", "method": {"name": "r²SCAN by independent particles, moved to HSE06's gap, without excitons, local fields, phonons or spin–orbit coupling", "program": "dft", "known_error": "In our tests on 54 crystals with direct gaps over 1.2 eV, it missed the refractive index measured below the gap by 3% on average, while Abbe numbers were about a quarter too high, and absorption near the edge was often only half the measured."}, "notes": ["If p, d or f levels of W form a band edge, spin–orbit coupling mixes them, which can brighten a weak or forbidden transition, though not one that parity forbids, and can shrink the spread between polarisations.", "The onsets share the error of HSE06's gap. In our tests on 35 oxides of early transition metals to which it gave over 4 eV, HSE06's gap was always wider than the measured one, mostly an edge of absorption, by 1.0 eV on average.", "Coordinates of k are in the reciprocal axes of the conventional cell.", "The remaining notes are on the crystal's structure and ground state.", "In a wide-gap oxide of Ti, V, Nb, Ta, Mo or W, the gap in r²SCAN is typically 0 to 15% below the measured edge of absorption, by our tests.", "With spin–orbit coupling a gap in r²SCAN is usually too narrow, so it needn't be nearer the real one than the gap without."], "caution": "Some of these results are doubtful; see the notes after them.", "structure": {"cell": {"a": 5.522, "b": 6.3, "c": 13.047}, "sites": [["K", "4e", 0, 0.25, 0.6316], ["W", "4e", 0, 0.25, 0.1244], ["O", "8i", 0.2412, 0.25, 0.0416], ["F", "4c", 0.25, 0.25, 0.25], ["F", "8h", 0, 0.0426, 0.838]], "relaxed_in": "r²SCAN", "starting_structure": "a calculated one, made by putting other elements into a structure from the Materials Project or the Crystallography Open Database and relaxing it with the learned potential PET-OMat"}, "values": {"refractive_index_at_long_wavelengths": 1.64, "electronic_permittivity": 2.68, "refractive_index_at_589_nm": 1.66, "refractive_index_at_589_nm_by_polarisation": {"along a": 1.77, "along b": 1.54, "along c": 1.65}, "birefringence_at_long_wavelengths": 0.215, "birefringence_at_589_nm": 0.234, "abbe_number": 44, "onset_of_direct_absorption_at_1_per_μm_eV": 6.0, "onset_above_band_gap_eV": 0.21, "onset_of_direct_absorption_at_10_per_μm_eV": 6.09, "direct_absorption_at_589_nm_per_μm": 0, "efficiency_of_an_ideal_solar_cell_0.5_μm_thick_by_direct_absorption_percent": 0.0}, "ground_state": {"method": "r²SCAN", "program": "dft", "energy_above_hull_meV_per_atom": 18, "magnetic_order": "none"}, "notes_on_the_results": {"notes": ["Every transition is moved up by 1.21 eV, which makes the least direct gap 5.81 eV, as in HSE06. That is also its band gap, to within 0.02 eV.", "The transition across r²SCAN's least direct gap, at a point near k = (0, 0.4, 0), is forbidden or nearly so: its Kane energy 2|p|²/m is under 0.01 eV. The first transition at that point whose mean Kane energy is 1 eV or more lies 1.27 eV higher.", "Some polarisation reaches 1 per μm at 5.96 eV, and at 7.11 eV all of them do, a spread of 1.15 eV. By axis, it is first reached at 5.96 eV along a, 6.16 eV along b and 7.06 eV along c.", "Up to 13 eV, the mean ε₂, smoothed by 0.1 eV, has 5 peaks, of which the lowest in energy and the most prominent are 1.0 at 6.2 eV, 4.4 at 7.4 eV, 2.7 at 8.4 eV and 3.7 at 11.8 eV.", "Spin–orbit coupling, which is left out, narrows the least direct gap by 0.14 eV, and may move the onsets by as much."]}, "run_times": {"this_property": ["HSE06 single point with band energies (14 atoms, 32 k-points, bands at 5 k-points): 23 s on 16 vCPUs (Intel Xeon).", "r²SCAN single point with independent-particle optics (14 atoms, 75 k-points, 113 bands, k·p interpolation between the k-points): 65 s on 4 vCPUs (Intel Xeon).", "r²SCAN single point with independent-particle optics (14 atoms, 75 k-points, 1 k-point for the optics, 39 empty bands): 21 s on 4 vCPUs (Intel Xeon).", "Together these used 12 vCPU-minutes."]}}